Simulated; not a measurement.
{"step": "AlH(CH3)2Cl* → Al(CH3)2Cl* + H*", "face": "Ni₂Al₃(10-11)", "about": "Part of a network of reactions for the thermal atomic layer deposition of Ni2Al3 on itself. The slab was cut from the crystal at rev-vdW-DF2's lattice (a = 4.023, c = 4.895 Å), and is 8.5 Å thick, with its lowest 56% of atoms held and Al outermost. In rev-vdW-DF2 it had the lowest surface energy of 27 endings of 9 low-index faces that aren't polar, each in its smallest cell, at chemical potentials midway between those of the film's equilibria with its two neighbouring solids. In rev-vdW-DF2's tests of this slab with Cl, CO and an adatom, a finer k-mesh than the energies' moved an energy of adsorption by up to 0.01 eV (0.9%), a wider cell (where the site was the same) by 0.01 eV (0.9%), and more held layers by 0.04 eV (2.9%), where the percentages are of those energies' mean size.", "method": "Plane-wave PAW DFT in our DFT code. rev-vdW-DF2 made the structures and vibrations, from starts that learned potentials proposed, and r²SCAN+rVV10, optB88-vdW and RPBE are single points on those structures. optB88-vdW is close kin to rev-vdW-DF2, so their agreement shows little, and RPBE has no dispersion, so it binds large fragments too weakly. A star marks what is adsorbed. Each fragment is alone in its cell on a clean face, where a film that grows is crowded and rough. Energies are electronic, with no zero-point energy unless they say so. The slab is Al60Ni30, with its lowest 50 atoms held, in a cell of 1.21 nm² by 27.5 Å, with a dipole correction. Its k-mesh is 2×2 shifted for structures and 3×3 for energies, which are extrapolated from a Gaussian smearing of 0.2 eV. Each energy had a search for lower electronic states. rev-vdW-DF2's also tested for a magnet, and the other methods have spin only where it found one. Wavenumbers are with the slab held still, so by the reduced mass the stretch of a bond to one of its atoms is too low, by up to about half where that atom is much the lighter. Reactants and products are each at their lowest found, and apart, from runs that aren't among those timed here. For a metal complex that any cycle doses, a whole silane, H2, O2, O3 and N2O, that is only among the forms in which it lands from the gas. Atoms count as bonded within 1.22 times the sum of their covalent radii plus 0.1 Å, and hollows of different stacking aren't told apart.", "search": "The learned potential PET-MAD began 18 scans and 40 guesses with the bonds half made, and refined the lowest, which it also tried at 24 other places. Another learned potential climbed from 32 copies of the lowest tops. DFT tried 3 of the lowest paths, and a lower one may exist. Moves between sites and conformers are taken to be faster than the step. One calculator jumped between all these structures, which is the likely cause of any warning on its trajectory's energy.", "known_errors": ["Against 15 barriers of small molecules on Ru, Rh, Ir and NiAl, derived from measurements (three are those of functionals that match molecular beams, one of them RPBE), the mean absolute error was 0.41 eV (46% of the mean size) in rev-vdW-DF2, 0.50 (55%) in r²SCAN+rVV10, 0.35 (39%) in optB88-vdW and 0.16 (18%) in RPBE. On average rev-vdW-DF2 put the 7 from the gas 0.56 eV (77%) too low, the 5 splittings on the surface 0.29 eV (31%) too low and the 3 recombinations 0.28 eV (22%) too high. In rev-vdW-DF2, 29 differences between them of over 0.2 eV (0.87 on average) were 58% off, and 86% had the right sign. So rev-vdW-DF2 missed our pass mark (0.2 eV and 25%, with differences under 50% off and 85% right in sign). RPBE met it. Trends between faces are barely tested. No measured case had a halogen, a precursor or a large ligand, or was on Mo or a silicide.", "In all 26 whole reactions that were checked against tabulated enthalpies (of metal halides, carbonyls and RuO₄), all four methods put the way from the gaseous precursor to the film too far uphill, by a mean 1.6 to 1.9 eV a molecule (47% to 57% of the mean size). Their spread doesn't show this error, and how it's shared among the steps is unknown.", "A random 162 steps were searched again on PET-MAD alone, about three times as hard and from another seed. In rev-vdW-DF2 its top was over 0.1 eV lower (about 14% of a typical barrier) in 24, and that much higher in 11. Only 10 of the lower ones were converged saddles that lead to the products, and those were at most 0.5 eV lower.", "As a test of the program alone, VASP made r²SCAN+rVV10 single points on the same structures for 1099 steps of smaller fragments without spin. Its barriers differed from our DFT code's by a mean 0.004 eV (0.6% of their mean size), and by at most 0.03."], "outcome": "The top is a saddle that was converged on DFT's forces, with a negative curvature along its mode. DFT relaxations from its two sides gave the structures before and after it. Those could stop at 0.05 eV/Å, so either may be a shelf and no true minimum.", "top_above_the_reactants_eV": {"rev-vdW-DF2": 0.38, "r²SCAN+rVV10": 0.42, "optB88-vdW": 0.44, "RPBE": 0.42, "range": "0.06 eV, 14% of their mean size (0.06 eV without RPBE)"}, "reaction_energy_eV": {"rev-vdW-DF2": -0.05, "r²SCAN+rVV10": -0.04, "optB88-vdW": -0.01, "RPBE": 0.02, "range": "0.07 eV, of values near zero (0.04 eV without RPBE)", "signs": "too near zero to tell"}, "rates": {"about": "By transition-state theory, at kT/h over the highest in free energy of the top and the two sides, with no tunnelling, diffusion or count of equivalent paths. Where two fragments meet, a constant is per site, and is to be multiplied by both coverages. The adsorbate's atoms vibrate harmonically on a rigid slab, with imaginary modes and those under 50 cm⁻¹ raised to that, which understates the entropy of what is loosely bound.", "°C": [200, 300, 400], "forward": {"rev-vdW-DF2_zero_point_change_to_the_top_eV": -0.08, "rev-vdW-DF2_prefactor_over_the_top_at_300_°C_per_s": "5.7e+12", "log10_rate_constant_per_s": {"rev-vdW-DF2": [9.5, 10.1, 10.5], "r²SCAN+rVV10": [9.0, 9.7, 10.2], "optB88-vdW": [8.8, 9.5, 10.0], "RPBE": [9.0, 9.7, 10.2], "range": [0.7, 0.6, 0.5], "range_without_RPBE": [0.7, 0.6, 0.5]}}, "backward": {"rev-vdW-DF2_zero_point_change_to_the_top_eV": -0.03, "rev-vdW-DF2_prefactor_over_the_top_at_300_°C_per_s": "3.5e+13", "log10_rate_constant_per_s": {"rev-vdW-DF2": [9.3, 10.1, 10.6], "r²SCAN+rVV10": [8.9, 9.8, 10.4], "optB88-vdW": [9.0, 9.8, 10.4], "RPBE": [9.6, 10.3, 10.8], "range": [0.7, 0.5, 0.4], "range_without_RPBE": [0.4, 0.3, 0.2]}}}, "in_rev-vdW-DF2": {"apart": {"AlH(CH3)2Cl*": "Cl to 1 Al; H to 1 Al", "Al(CH3)2Cl*": "Al to 2 Al; C to 1 Al; Cl to 1 Al", "H*": "H to 1 Al"}, "along_the_path": {"before": {"eV_against_the_top_on_the_structures_mesh": -0.36, "parting_Al1–H11_Å": 1.88, "bonded": "Al to 4 Al; Cl to 1 Al; H to 1 Al"}, "top": {"eV_against_the_top_on_the_structures_mesh": 0.0, "parting_Al1–H11_Å": 2.74, "bonded": "Al to 2 Al; Cl to 1 Al; H to 1 Al"}, "after": {"eV_against_the_top_on_the_structures_mesh": -0.05, "parting_Al1–H11_Å": 3.02, "bonded": "Al to 2 Al; Cl to 1 Al; H to 2 Al"}}, "at_the_top": {"bonds_to_the_slab_Å": {"Al1–Al(s)": [2.9, 2.92], "Cl10–Al(s)": [2.32], "H11–Al(s)": [1.71]}, "own_bonds_Å": {"Al1–C2": 1.98, "Al1–C6": 1.98, "Al1–Cl10": 2.43}, "bader_charge_e": -1.3, "bader_charges_e": {"Al1": 1.8, "C2": -0.69, "C6": -0.7, "Cl10": -0.89}, "work_function_eV": {"clean": 3.87, "with_it": 4.17}, "largest_move_of_a_slab_atom_Å": 0.34, "wavenumbers_cm-1": "338i 53 56 64 92 109 117 137 138 146 176 209 255 538 574 614 621 649 665 696 1157 1171 1374 1387 1389 1393 1399 2909 2918 2979 2994 2997 3014", "structure_Å": "Al1 0.00 0.00 2.44; C2 -1.55 0.72 3.43; H3 -1.86 1.73 3.10; H4 -1.27 0.78 4.50; H5 -2.43 0.06 3.35; C6 1.17 -1.36 3.28; H7 2.17 -1.46 2.83; H8 0.70 -2.36 3.27; H9 1.32 -1.06 4.33; Cl10 1.52 1.90 2.47; H11 -1.65 -2.00 1.55; Al(s) -1.15 0.89 -0.07; Al(s) -0.65 -1.74 0.18; Al(s) 1.48 1.68 0.17"}}, "run_times": ["a search for a fragment's poses with the learned potential PET-MAD (101 atoms): 933 s on 16 vCPUs (Intel Xeon).", "a search for a step's saddles with the learned potential PET-MAD (101 atoms): 1,731 s on 16 vCPUs (Intel Xeon).", "rev-vdW-DF2 search for a saddle and its ends in our DFT code, with the learned potential PET-MAD choosing the steps, 2 runs (101 atoms): 266 to 535 s each on 16 vCPUs (AMD EPYC).", "rev-vdW-DF2 relaxation of a slab in our DFT code (90 atoms): 31 s on 16 vCPUs (AMD EPYC).", "rev-vdW-DF2 single point on a slab in our DFT code, with a search for lower electronic states, 3 runs (90 to 101 atoms): 22 to 587 s each on 16 vCPUs (AMD EPYC, Intel Xeon).", "r²SCAN+rVV10 single point on a slab in our DFT code, with a search for lower electronic states, 2 runs (90 to 101 atoms): 169 to 209 s each on 16 vCPUs (AMD EPYC, Intel Xeon).", "optB88-vdW single point on a slab in our DFT code, with a search for lower electronic states, 2 runs (90 to 101 atoms): 123 to 129 s each on 16 vCPUs (Intel Xeon).", "RPBE single point on a slab in our DFT code, with a search for lower electronic states, 2 runs (90 to 101 atoms): 75 to 205 s each on 16 vCPUs (AMD EPYC, Intel Xeon).", "searches for saddles and their ends with a learned potential, and not DFT (101 atoms): 16 s on one shared H100.", "rev-vdW-DF2 force constants of an adsorbate by finite differences in our DFT code, 2 runs (101 atoms): 533 to 932 s each on 16 vCPUs (AMD EPYC, Intel Xeon)."]}